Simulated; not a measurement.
{"formula": "TiMn2", "space_group": "P6_3/mmc", "property": "relaxed structure and ground state", "method": {"name": "BLYP", "program": "dft", "in_general": "The crystal is relaxed with density functional theory in a plane-wave PAW code, using BLYP, a GGA functional, with spin. DFT starts from a learned potential's guess (PET-MAD or PET-OMat) where that lies near the starting structure, and from the starting structure too where the guess goes far. A few collinear magnetic orders are tried wherever a moment survives, and the relaxation keeps the starting symmetry unless such an order lowers it. All this is at 0 K, for perfectly ordered crystals, without zero-point energy, spin–orbit coupling, a Hubbard U or long-range dispersion forces."}, "values": {"volume_Å3_per_atom": 13.03, "density_g_per_cm3": 6.7, "formation_energy_eV_per_atom": -0.261, "band_gap_eV": 0.0, "magnetic_order": "ferromagnetic", "net_spin_moment_μB_per_formula_unit": 0.51, "largest_atomic_spin_moment_μB": 0.56}, "structure": {"cell": {"a": 4.777, "c": 7.909}, "sites": [["Ti", "4f", "1/3", "2/3", 0.0632], ["Mn", "2a", 0, 0, 0], ["Mn", "6h", 0.8272, 0.6544, 0.25]], "relaxed_in": "BLYP", "starting_structure": "a measured one from the Crystallography Open Database", "before_relaxation": {"space_group": "P6_3/mmc", "cell": {"a": 4.833, "c": 7.938}, "sites": [["Ti", "4f", "1/3", "2/3", 0.064], ["Mn", "2a", 0, 0, 0], ["Mn", "6h", 0.8279, 0.6558, 0.25]]}}, "measured": ["Measured at an unlisted temperature: a = 4.833 Å and c = 7.938 Å (Portugaliae physica 17, 173, 1986; COD 1523418). The relaxed volume is 2.7% smaller. In the measured cell, the relaxed fractional coordinates put every atom within 0.01 Å of its measured place."], "notes_on_the_results": {"notes": ["Relaxed TiMn₂: space group P6_3/mmc, 12 atoms in the primitive cell, 13.03 Å³ per atom, 6.70 g/cm³", "Neighbours: Ti has 12 Mn (3 at 2.80 and 9 at 2.81 Å) and 4 Ti (3 at 2.93 and 1 at 2.95 Å). Mn1 has 6 Mn at 2.44 Å and 6 Ti at 2.80 Å [icosahedron]. Mn2 has 6 Mn (2 at 2.30, 2 at 2.44 and 2 at 2.48 Å) and 6 Ti at 2.81 Å [icosahedron].", "Formation energy: −0.261 eV per atom, from hcp Ti (space group P6_3/mmc) and α-Mn (space group I-43m, taken as ferrimagnetic, unlike the real metal).", "Magnetism: undecided, since the lowest states are too close to rank with confidence. One has no moments, and the results here are for another, which is ferromagnetic, with a net moment of 0.51 μB per formula unit (μ₀M = 0.152 T). The moments within atomic spheres, whose radii are about 0.4 of each atom's shortest bond and so grow with it, are Ti −0.06, Mn1 0.56, Mn2 0.20 μB. DFT often gives a metal weak moments that the real one lacks, so these may not be real.", "This is the lowest state found from 31 collinear starts. On the structure relaxed from parallel spins, rougher runs with fewer k-points give the states these energies in meV per magnetic atom: parallel (0.1 μB on Mn), −0.5; no moments, −0.4; parallel, 0. With each relaxed and with the full k-points, the best other state lies 1.4 meV per magnetic atom higher. The atoms that count as magnetic here are 1/4 of the Mn.", "Band gap (BLYP): none, so it is a metal. The density of states at the Fermi level, averaged over about 0.1 eV, is 1.55 per eV per atom. Its spin polarisation is 4%, in favour of the majority spin."]}, "run_times": {"this_calculation": ["The learned potential PET-OMat, first guess at the structure, which DFT may not use (12 atoms): 8 s on 4 vCPUs (Intel Xeon).", "BLYP single point, 22 runs (12 atoms): from 5 s (320 k-points, light settings) to 1.7 min (847 k-points, spin-polarised) on 4 vCPUs (Intel Xeon), summing to 15 min.", "BLYP single point, 6 runs (spin-polarised, light settings): from 17 s (24 atoms, 120 k-points) to 2.1 min (24 atoms, 160 k-points) on 16 vCPUs, summing to 5.0 min.", "BLYP relaxation, 2 runs (12 atoms, 320 k-points, spin-polarised): 18 s (7 steps) and 41 s (8 steps) on 16 vCPUs.", "BLYP relaxation (12 atoms, 320 k-points, 5 steps): 10 s on 4 vCPUs (Intel Xeon).", "BLYP single point, 4 runs (12 atoms, spin-polarised, light settings): from 37 s (240 k-points) to 2.8 min (320 k-points) on 4 vCPUs (Intel Xeon), summing to 5.7 min.", "BLYP single point, 9 runs (spin-polarised, light settings): from 30 s to 9.7 min (both of those: 12 atoms, 320 k-points) on 16 vCPUs, summing to 33 min.", "BLYP relaxation, 2 runs (12 atoms, 320 k-points, spin-polarised, 6 steps): 40 s each on 16 vCPUs (AMD EPYC).", "BLYP single point with band energies (12 atoms, 847 k-points, bands at 138 k-points, spin-polarised): 53 s on 16 vCPUs (Intel Xeon).", "Together these used 12 vCPU-hours."]}}